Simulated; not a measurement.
{"formula": "CeHTe", "space_group": "P6_3/mmc", "property": "refractive index and optical absorption", "method": {"name": "r²SCAN by independent particles, moved to HSE06's gap, without excitons, local fields, phonons or spin–orbit coupling", "program": "dft", "known_error": "We have no test on magnets, and in our tests on 54 other crystals with direct gaps over 1.2 eV, it missed the refractive index measured below the gap by 3% on average."}, "notes": ["Spin–orbit coupling, which is left out, splits a partly filled f shell, and may change the gap and this spectrum markedly.", "The onsets share the error of HSE06's gap. We have no test on such magnets, and in our tests on 44 magnetic insulators of 3d metals HSE06 missed the measured gap by 0.7 eV on average.", "The remaining notes are on the crystal's structure and ground state.", "r²SCAN leaves the 4f electron of trivalent Ce at the Fermi level, which can make an insulator a metal. A partly filled 4f shell has several states in r²SCAN, and a calculation can end in one that is up to 0.1 eV per atom above the lowest.", "Beside the open 4f shell of trivalent Ce, Eu or Yb, the gap in r²SCAN usually opens at the 4f levels, and was 4 to 8 times too narrow in our tests on five oxides.", "r²SCAN can choose the wrong magnetic order, or give one to a crystal that really has none."], "caution": "Some of these results are doubtful; see the notes after them.", "structure": {"cell": {"a": 4.19, "c": 8.771}, "sites": [["Ce", "2c", "1/3", "2/3", 0.25], ["H", "2d", "1/3", "2/3", 0.75], ["Te", "2a", 0, 0, 0]], "relaxed_in": "r²SCAN", "starting_structure": "a guess, made by putting other elements into another crystal's structure, and relaxing or resizing it with learned potentials"}, "values": {"refractive_index_at_long_wavelengths": 2.64, "electronic_permittivity": 6.96, "refractive_index_at_589_nm": 2.81, "refractive_index_at_589_nm_by_polarisation": {"across c": 2.79, "along c": 2.84}, "birefringence_at_long_wavelengths": 0.065, "birefringence_at_589_nm": 0.068, "abbe_number": null, "onset_of_direct_absorption_at_1_per_μm_eV": 2.62, "onset_above_band_gap_eV": 0.04, "onset_of_direct_absorption_at_10_per_μm_eV": 2.78, "direct_absorption_at_589_nm_per_μm": 0, "efficiency_of_an_ideal_solar_cell_0.5_μm_thick_by_direct_absorption_percent": 9.3}, "ground_state": {"method": "r²SCAN", "program": "dft", "energy_above_hull_meV_per_atom": 18, "magnetic_order": "antiferromagnetic", "kind_of_order_is_decided_in_this_method": false}, "notes_on_the_results": {"notes": ["Every transition is moved up by 1.87 eV, which makes the least direct gap 2.58 eV, as in HSE06. That is also its band gap.", "The transition across r²SCAN's least direct gap is forbidden or nearly so: its Kane energy 2|p|²/m is under 0.01 eV. The first transition at that point whose mean Kane energy is 1 eV or more lies 1.58 eV higher.", "The polarisations' onsets lie close together: their spread, from where one reaches 1 per μm to where all do, is 0.06 eV.", "Up to 10 eV, the mean ε₂, smoothed by 0.1 eV, has peaks of 1.7 at 2.8 eV, 0.97 at 3.6 eV and 15 at 6.3 eV.", "The mean index rises by 0.2261 from 656 to 486 nm, for an Abbe number of 8.0, which doesn't count, since the crystal absorbs at or near those wavelengths.", "Sunlight (AM1.5G) offers 5.3 mA/cm² above the band gap of 2.58 eV, of which a film 500 nm thick on a mirror, with no reflection at its front, absorbs 4.5. With only the radiative loss of a perfect absorber with that gap, a film's efficiency would be 9.3%. That is as uncertain as the absorption near the edge.", "The shift exceeds the gap that it corrects, so the strength of the absorption near the edge is uncertain. Where that absorption is strong, the index is uncertain too, even at long wavelengths. In a magnet one shift for all transitions is crude, and those within an ion's own shell, which colour many such crystals, are missing. Its magnetic order, with its orbitals, has less symmetry than the given structure, and so adds to any difference between polarisations. Domains, or warmth, would average that part out. If p, d or f levels of Te form a band edge, spin–orbit coupling mixes them, which can brighten a weak or forbidden transition, though not one that parity forbids. r²SCAN misplaces the f levels of Ce, so the transitions from or to them are unreliable.", "The order of its spins splits polarisations that the given structure makes alike, so the spread of the onsets is unsure, and the birefringence may owe something to that order.", "The remaining notes are on the crystal's structure and ground state.", "The crystal lies 18 meV per atom above another structure of this formula, one from Alexandria in space group P-6m2.", "The magnetic order is undecided, since the states that were compared may fill their orbitals differently."]}, "run_times": {"this_property": ["HSE06 single point with band energies (24 atoms, 3×3×3 k-mesh, bands at 8 k-points, spin-polarised): 15 min on 32 vCPUs (Intel Xeon).", "r²SCAN single point with independent-particle optics, 2 runs (24 atoms, 180 k-points, spin-polarised): 97 s (1 k-point for the optics, 131 empty bands) and 62 min (196 empty bands, k·p interpolation between the k-points) on 16 vCPUs (Intel Xeon).", "Together these used 25 vCPU-hours."]}}